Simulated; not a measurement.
{"formula": "Zn2Sn2AsP3", "space_group": "C2", "property": "point defect", "of": {"defect": "O on As's site"}, "method": {"name": "HSE06 supercell at one k-point, with the atoms held where r²SCAN left them after a search in PBEsol, and corrected for its size", "program": "VASP 6.6.1, with our DFT code for the band gap and the permittivities, and pydefect 0.10.1 for the correction"}, "notes": ["Charges from +1 to −3 were calculated, in a supercell of 48 atoms whose images lie 10.7 Å apart. There, at one mean-value k-point, away from Γ, VASP relaxed 17 defect structures with PBEsol, and then, with r²SCAN, the best at each charge that the defect held. A relaxation stops, often at its first step in the second functional, once it is predicted to gain under 4 meV more in the first or 8 meV in the second, and that gain is counted. One that runs out of steps may have up to 50 meV left. The size correction (after Kumagai and Oba) uses a static permittivity of 13.2 to 13.7 by axis.", "Only the nearest neighbours are listed, so longer bonds may be left out."], "structure": {"cell": {"a": 12.781, "b": 5.695, "c": 5.71, "beta": 116.55}, "sites": [["Zn", "4c", 0.1293, 0, 0.8695], ["Sn", "4c", 0.1256, 0.512, 0.379], ["As", "2a", 0, 0.229, 0], ["P", "2b", 0, 0.7797, 0.5], ["P", "4c", 0.2501, 0.2582, 0.7693]], "relaxed_in": "r²SCAN", "starting_structure": "a calculated one from the Open Quantum Materials Database"}, "values": {"host_band_gap_eV": 1.39, "stable_charges": [1, -1], "transition_levels": [{"charges": "+1/-1", "above_valence_band_eV": 0.87, "below_conduction_band_eV": 0.52}]}, "ground_state": {"method": "r²SCAN", "program": "our DFT code", "energy_above_hull_meV_per_atom": 3, "magnetic_order": "none"}, "notes_on_the_results": {"notes": ["VASP then ran HSE06 on four of the defect's structures and on the perfect cell, with the atoms held. Those are the states that were stable in r²SCAN or might become so, and the hybrid hasn't tested any other charge. The valence-band top is the perfect cell's highest level, moved by r²SCAN's step from its k-point to the true top, and the gap of 1.4 eV is HSE06's by our DFT code. These values leave out spin–orbit coupling, which narrows the ground state's gap by 0.04 eV.", "As the Fermi level rises through the gap, the defect's charge goes from +1 to −1. (+1/−1) lies 0.87 eV above the valence-band top and 0.52 eV below the conduction-band bottom. It takes more than one electron at once (negative U), and there the charge 0 lies 0.23 eV higher.", "Counting from the valence-band top, the study from r²SCAN's energies, in the same gap, has (+1/−1) at 0.78 eV.", "At a charge of +1, it has 2 Sn at 2.07 Å, where As had 2 Zn at 2.47 Å and 2 Sn at 2.60 Å (of which 2 Zn are now 2.95 to 2.98 Å away), and lies 0.6 Å off the site. At a charge of −1, it has 2 Zn at 2.04 Å and 1 Sn at 2.06 Å, where As had 2 Zn at 2.47 Å and 2 Sn at 2.60 Å (of which 1 Sn is now 3.02 Å away), and lies 0.8 Å off the site.", "The remaining notes are on the crystal's structure and ground state.", "At its size, the gap in r²SCAN is typically 20 to 40% too narrow, by our tests, and can be under half the real one."], "on_the_method": {"known_error": "Twenty donors' levels were 0.13 eV from measured ones on average, but the eight deeper than 0.1 eV were 0.3 off and the worst 1.2."}}, "run_times": {"this_property": ["Our DFT code, r²SCAN single point (8 atoms, 48 k-points): 13 s on 4 vCPUs (Intel Xeon Platinum 8488C).", "Our DFT code, HSE06 single point with band energies (8 atoms, 75 k-points, bands at 3 k-points): 86 s on 16 vCPUs (Intel Xeon).", "Our DFT code, r²SCAN single point with band energies (8 atoms, 5×5×5 k-mesh, bands at 4 k-points): 14 s on 4 vCPUs (Intel Xeon).", "Our DFT code, r²SCAN DFPT Γ-point phonons, permittivity and Born charges with their ground state (8 atoms, 128 k-points, 9×9×9 k-mesh for the density and further k-points of its own for the field's response): 2.2 min on 16 vCPUs (AMD EPYC).", "pydefect, finite-size charge corrections, 21 runs: 2 to 3 s each on 4 vCPUs, summing to 46 s.", "Its runs, timed or not, include those on the perfect crystal, and the semilocal search for the defect's structures."]}}